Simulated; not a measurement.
{"formula": "NiRh3Ga2", "space_group": "P4/mmm", "property": "magnetic ground state among collinear orders", "method": {"name": "r²SCAN", "program": "dft", "known_error": "On metals of V to Ni other than oxides and halides in our tests, it told rightly whether a magnet has a net moment or is an antiferromagnet in 82 of 96, made strong magnets' net moments 14% too large on average, and gave moments to 13 of 22 that have no magnetic order. Its competing phases and elements may have used any of our builds. Put on one zero, their energies agreed within 0.13 meV per atom in nine of ten, but about one magnetic run in fifty ended in another state."}, "notes": ["The moments are spins alone, and a site's is that within a sphere whose radius is about 0.4 of its atom's shortest bond.", "A label such as Rh2 counts that element's sites, in the structure's order.", "Moments that are too large can reverse the polarisation's sign, as they do in iron.", "In our tests r²SCAN made most magnetic metals' net moments too large, a few by over half. A weak moment can be several times too large, and even a large one may not be real."], "caution": "Some of these results are doubtful; see the notes after them.", "structure": {"cell": {"a": 2.989, "c": 8.843}, "sites": [["Ni", "1a", 0, 0, 0], ["Rh", "1d", 0.5, 0.5, 0.5], ["Rh", "2h", 0.5, 0.5, 0.1645], ["Ga", "2g", 0, 0, 0.3263]], "relaxed_in": "r²SCAN", "starting_structure": "a calculated one from the Alexandria database"}, "values": {"magnetic_order": "ferromagnetic", "kind_of_order_is_decided_in_this_method": true, "net_moment_μB_per_formula_unit": 1.88, "magnetisation_T": 0.28, "site_moments_μB": {"Ni": 1.1, "Rh2": 0.44}, "spin_polarisation_at_fermi_level_percent": -62, "list_of_orders": [{"order": "parallel spins", "energy_meV_per_magnetic_atom": 0}, {"order": "spins opposed in none of the Ni–Ni pairs at 2.99 Å, none at 4.23 Å and all of the Rh2–Rh2 pairs at 5.93 Å", "energy_meV_per_magnetic_atom": 30}, {"order": "spins opposed in half of the Ni–Ni pairs at 2.99 Å and half at 4.23 Å (0.1 μB on Rh)", "energy_meV_per_magnetic_atom": 72}]}, "ground_state": {"method": "r²SCAN", "program": "dft", "energy_above_hull_meV_per_atom": 52}, "notes_on_the_results": {"notes": ["By their coarse meshes of k-points, the list's energies can be several meV off.", "The polarisation is averaged over about 0.1 eV, and is negative since it favours the minority spin.", "The crystal lies 52 meV per atom above another structure of this formula, one built by analogy with a form of TmRh₃Ga₂, in space group P-3m1.", "This is the lowest state found from 15 collinear starts. The list's distances and energies, per Ni, are from rougher runs with fewer k-points, on the structure relaxed from parallel spins. With the full k-points, and relaxed only where that promised a gain, the best other state lies 18.7 meV per Ni higher. The list leaves out further states, from +78 up."]}}